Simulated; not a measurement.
{"series": "Capture at the levels of H_i–N_i in wurtzite GaN", "what_changes": "the charge", "about": "These values are gathered from the members' own records, and the series may have further members that aren't given here. A pair of members is compared in the methods that have both. The methods disagree on it if two put it in opposite orders, each by more than any stated margin, and it's otherwise too close to tell if one is within that margin. Signs are counted likewise. A percentage is null where the mean size is within the margin. Agreement between methods doesn't show that they're right.", "quantities": [{"quantity": "the level above the valence band, in eV", "methods_and_checks": ["DFT, in supercells of 120 to 224 sites, with the screened hybrid HSE06, r²SCAN with 1/ε∞ of exact exchange (DD-r²SCAN), the middle-range hybrid HISS and plain r²SCAN. Each has its own band edges and its own curves, along the line between the two charges' minima. A small v is a vacancy. HSE06's levels passed their lab check, missing 55 measured ones, mostly in Si, Ge and GaN, by 0.13 eV on average (10% of the gap), while HISS's and r²SCAN's failed it. HSE06's differences within a host missed by 0.14 eV, nearly their own mean size, its only three in oxides were about 0.4 eV too shallow, and no gate oxide or silicon nitride was checked."], "members": [{"member": "(+2/+1)", "note": "Its own record has further notes. It's outside the gap in r²SCAN.", "HSE06": 0.08, "HISS": 0.25}, {"member": "(+1/0)", "HSE06": 1.73, "HISS": 2.11, "r²SCAN": 1.22}]}, {"quantity": "the mean of the two charges' relaxation energies, in eV", "methods_and_checks": ["DFT, in supercells of 120 to 224 sites, with the screened hybrid HSE06, r²SCAN with 1/ε∞ of exact exchange (DD-r²SCAN), the middle-range hybrid HISS and plain r²SCAN. Each has its own band edges and its own curves, along the line between the two charges' minima. A small v is a vacancy. These missed their lab check: 20 in HSE06, mostly in GaN, were too large by 0.17 eV on average (53% of their mean), as an offset and not a factor, though changes within a host were good to 28%."], "members": [{"member": "(+2/+1)", "note": "Its own record has further notes.", "HSE06": 0.93, "DD-r²SCAN": 0.94, "HISS": 1.14, "r²SCAN": 0.62}, {"member": "(+1/0)", "HSE06": 0.89, "DD-r²SCAN": 0.91, "HISS": 0.92, "r²SCAN": 0.83}], "agreement": {"margin": 0.03, "all methods": {"on_each_member's_sign": {"disagree": 0}, "on_each_pair's_order": {"agree": 0}}, "DD-r²SCAN against HSE06": {"on_each_member's_sign": {"disagree": 0}, "on_each_pair's_order": {"agree": 0, "disagree": 0}, "mean_difference": 0.015, "mean_absolute_difference_as_percent_of_the_mean_size": 1.6, "mean_absolute_difference_in_changes_between_members_as_percent_of_their_mean_size": 25.0}, "HISS against HSE06": {"on_each_member's_sign": {"disagree": 0}, "on_each_pair's_order": {"disagree": 0}, "mean_difference": 0.12, "mean_absolute_difference_as_percent_of_the_mean_size": 13.2, "mean_absolute_difference_in_changes_between_members_as_percent_of_their_mean_size": 450.0}, "r²SCAN against HSE06": {"on_each_member's_sign": {"disagree": 0}, "on_each_pair's_order": {"agree": 0}, "mean_difference": -0.185, "mean_absolute_difference_as_percent_of_the_mean_size": 20.3, "mean_absolute_difference_in_changes_between_members_as_percent_of_their_mean_size": 625.0}}}, {"quantity": "the classical barrier to capturing an electron, in eV, where the level is in the gap and the curves give one under 2.5", "methods_and_checks": ["DFT, in supercells of 120 to 224 sites, with the screened hybrid HSE06, r²SCAN with 1/ε∞ of exact exchange (DD-r²SCAN), the middle-range hybrid HISS and plain r²SCAN. Each has its own band edges and its own curves, along the line between the two charges' minima. A small v is a vacancy. These missed their lab check: half of 16 in HSE06 were 0.12 to 2.3 eV where the measured activation energy is under 0.09, so a high one doesn't show that the real capture is slow."], "members": [{"member": "(+2/+1)", "note": "Its own record has further notes. HSE06's rests on an extended curve."}, {"member": "(+1/0)", "r²SCAN": 0.07}]}, {"quantity": "the classical barrier to capturing a hole, in eV, where the level is in the gap and the curves give one under 2.5", "methods_and_checks": ["DFT, in supercells of 120 to 224 sites, with the screened hybrid HSE06, r²SCAN with 1/ε∞ of exact exchange (DD-r²SCAN), the middle-range hybrid HISS and plain r²SCAN. Each has its own band edges and its own curves, along the line between the two charges' minima. A small v is a vacancy. These missed their lab check: half of 16 in HSE06 were 0.12 to 2.3 eV where the measured activation energy is under 0.09, so a high one doesn't show that the real capture is slow."], "members": [{"member": "(+2/+1)", "note": "Its own record has further notes."}, {"member": "(+1/0)", "note": "DD-r²SCAN's and r²SCAN's rest on an extended curve.", "r²SCAN": 0.03}]}]}